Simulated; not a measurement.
{"material": "amorphous BaO on InGaAs₂", "family": "amorphous insulators on silicon, germanium and other cubic channels", "design": {"channel": "InGaAs2", "host": "Ba", "guest": null, "share": 0.3, "nitrogen": 0}, "what": "one periodic stack of amorphous BaO and InGaAs₂(001), with two interfaces", "formula": "Ba61Ga24In24As40O73", "method": "A stack is periodic, with two abrupt interfaces on InGaAs₂(001), and has no native oxide, interlayer, hydrogen or fixed charge. Both of the channel's faces end in Ga and In. The insulator has just enough extra anions to take the electrons of the faces' cut bonds. The channel is an unstrained, ordered cell of eight atoms, and not a random alloy. The insulator was melted and quenched between the faces by the learned potential PET-MAD, with every mass set to 25 u, under restraints that keep the channel whole, its back bonds free of anions, the anions apart and the film unpolarised. Then r²SCAN relaxed it for up to about eight steps at one k-point, with the channel's inner planes held, and lined up the two sides by the potentials at their atoms. The insulator's edges are medians over 6 cells of the glass alone, which PET-MAD quenched and r²SCAN relaxed. They are from PBE0 with 1/ε∞ of exact exchange, in one snapshot of PET-MAD's zero-point and 300 K vibrations. The channel's edges are HSE06's at r²SCAN's lattice, with the valence edge raised as spin–orbit coupling raises r²SCAN's. The code is our DFT code, but for the channel's lattice and spin–orbit shift and the glass's ε∞, which are VASP's.", "check_against_measurements": {"summary": "This method failed its check, against internal photoemission from one group on 12 channels and photoemission from seven groups on silicon. Between channels, a change in the insulator's conduction edge over the channel's valence edge was 0.68 eV off (root mean square), where 0.5 was allowed and predicting no change gives 0.70. A change of insulator was 0.69 eV off for electrons, against 0.64, and 0.87 for holes, against 0.92. Without silica, both were about twice as far off as predicting no change. Against internal photoemission, the conduction edges of insulators other than silica lay 0.5 eV too low on silicon, on average, and 0.5 eV too high on germanium. Barriers for holes were 0.7 eV too high on average, and Al₂O₃'s and HfO₂'s on silicon 0.9 to 2.3 eV too high. Nine of the alloy channels weren't compared, SiGe among them. The channel's gap, which the barrier for electrons subtracts, is unchecked, as are the density, the permittivity and the bonds.", "properties": {}}, "caveats": ["The potential feels no long-range field, and it sets where the ions near the interface end up, and so the interface's dipole. Melting eight pairs again in r²SCAN moved their mean barriers by up to 0.7 eV, and the standard errors leave that out.", "A stack has a gap if r²SCAN gives it over 0.3 eV at its one k-point. The others are averaged in, and the mean is unsound if they are the majority.", "By our own rule, a cell is partly crystallised if its cations' strongest Bragg peak is over half a perfect crystal's. Glassy ones have 0.15 to 0.4 of it, and some lie between.", "The hybrid's gaps of these glasses can miss those of real films by about 2 eV either way. Silica's is 9.9 eV against a measured 8.9 (Afanas'ev and Stesmans, 2000)."], "this_stack": {"electron_barrier_ev": 1.905, "hole_barrier_ev": 1.271, "r2scan_gap_at_one_k_point_ev": 1.411}, "mean_of_all_stacks": {"electron_barrier_ev": 1.873, "hole_barrier_ev": 1.303, "percent_with_a_gap": 100.0}, "partly_crystallised": false, "strongest_bragg_peak_of_the_cations": 0.284, "mean_atom_of_the_channel_faces": {"bonds_to_insulator_anions": 1.938, "bonds_to_insulator_cations": 0.0, "bonds_along_the_face": 0.0, "share_with_under_four_bonds": 0.062}, "largest_force_left_ev_angstrom": 0.199, "quench_ps": 13.8, "structure_from_learned_potential": {"lattice_angstrom": [[11.782, 0.0, 0.0], [0.0, 11.782, 0.0], [0.0, 0.0, 40.022]], "sites_fractional": [["Ga", 0.9781, 0.9959, 0.3705], ["In", 0.2756, 0.2765, 0.3699], ["Ga", 0.0056, 0.5126, 0.3603], ["In", 0.2811, 0.792, 0.3701], ["Ga", 0.4982, 0.0064, 0.3671], ["In", 0.7069, 0.2139, 0.3737], ["Ga", 0.4836, 0.4972, 0.3675], ["In", 0.7641, 0.7804, 0.3705], ["As", 0.1169, 0.3704, 0.3317], ["As", 0.3826, 0.1325, 0.3308], ["As", 0.1138, 0.8811, 0.3343], ["As", 0.3866, 0.6397, 0.3326], ["As", 0.6088, 0.3686, 0.3337], ["As", 0.8752, 0.1328, 0.3346], ["As", 0.6157, 0.8777, 0.3316], ["As", 0.8775, 0.636, 0.3312], ["Ga", 0.995, 0.2481, 0.2945], ["In", 0.2481, 0.0013, 0.295], ["Ga", 0.0051, 0.7547, 0.2945], ["In", 0.2538, 0.5058, 0.2952], ["Ga", 0.5007, 0.251, 0.2937], ["In", 0.7517, 0.0028, 0.2948], ["Ga", 0.503, 0.753, 0.2941], ["In", 0.745, 0.4948, 0.2954], ["As", 0.1151, 0.125, 0.2576], ["As", 0.385, 0.375, 0.2576], ["As", 0.1151, 0.625, 0.2576], ["As", 0.385, 0.875, 0.2576], ["As", 0.6151, 0.125, 0.2576], ["As", 0.885, 0.375, 0.2576], ["As", 0.6151, 0.625, 0.2576], ["As", 0.885, 0.875, 0.2576], ["Ga", 0.0, 0.0, 0.2208], ["In", 0.25, 0.25, 0.2208], ["Ga", 0.0, 0.5, 0.2208], ["In", 0.25, 0.75, 0.2208], ["Ga", 0.5, 0.0, 0.2208], ["In", 0.75, 0.25, 0.2208], ["Ga", 0.5, 0.5, 0.2208], ["In", 0.75, 0.75, 0.2208], ["As", 0.1151, 0.375, 0.184], ["As", 0.385, 0.125, 0.184], ["As", 0.1151, 0.875, 0.184], ["As", 0.385, 0.625, 0.184], ["As", 0.6151, 0.375, 0.184], ["As", 0.885, 0.125, 0.184], ["As", 0.6151, 0.875, 0.184], ["As", 0.885, 0.625, 0.184], ["Ga", 0.0, 0.25, 0.1472], ["In", 0.25, 0.0, 0.1472], ["Ga", 0.0, 0.75, 0.1472], ["In", 0.25, 0.5, 0.1472], ["Ga", 0.5, 0.25, 0.1472], ["In", 0.75, 0.0, 0.1472], ["Ga", 0.5, 0.75, 0.1472], ["In", 0.75, 0.5, 0.1472], ["As", 0.1151, 0.125, 0.1104], ["As", 0.385, 0.375, 0.1104], ["As", 0.1151, 0.625, 0.1104], ["As", 0.385, 0.875, 0.1104], ["As", 0.6151, 0.125, 0.1104], ["As", 0.885, 0.375, 0.1104], ["As", 0.6151, 0.625, 0.1104], ["As", 0.885, 0.875, 0.1104], ["Ga", 0.001, 0.0013, 0.0721], ["In", 0.2457, 0.2546, 0.0734], ["Ga", 0.995, 0.5029, 0.0738], ["In", 0.2488, 0.7516, 0.0729], ["Ga", 0.5032, 0.0003, 0.075], ["In", 0.7526, 0.2489, 0.0718], ["Ga", 0.4988, 0.5018, 0.073], ["In", 0.7515, 0.7488, 0.0723], ["As", 0.1077, 0.3833, 0.0351], ["As", 0.3905, 0.1273, 0.0378], ["As", 0.1151, 0.877, 0.034], ["As", 0.3856, 0.6285, 0.0347], ["As", 0.6231, 0.3863, 0.0355], ["As", 0.888, 0.123, 0.0321], ["As", 0.6192, 0.8835, 0.037], ["As", 0.8853, 0.6234, 0.0332], ["Ga", 0.9779, 0.2729, 0.9955], ["In", 0.2795, 0.9792, 0.0008], ["Ga", 0.0106, 0.7375, 0.9961], ["In", 0.2185, 0.5396, 0.9997], ["Ga", 0.5276, 0.2411, 0.0024], ["In", 0.7357, 0.0109, 0.9953], ["Ga", 0.4933, 0.775, 0.0009], ["In", 0.7653, 0.4914, 0.993], ["O", 0.1265, 0.6614, 0.9744], ["Ba", 0.3889, 0.4486, 0.5205], ["O", 0.6915, 0.8203, 0.8761], ["O", 0.752, 0.9029, 0.7132], ["O", 0.5507, 0.5031, 0.5548], ["O", 0.393, 0.2961, 0.8336], ["Ba", 0.6633, 0.3875, 0.6729], ["Ba", 0.979, 0.8163, 0.5381], ["Ba", 0.4355, 0.4983, 0.6124], ["O", 0.2517, 0.4565, 0.955], ["Ba", 0.0546, 0.9744, 0.6291], ["Ba", 0.7258, 0.6558, 0.8285], ["Ba", 0.196, 0.3087, 0.8153], ["O", 0.9254, 0.8866, 0.4807], ["O", 0.7295, 0.7366, 0.4192], ["Ba", 0.268, 0.7675, 0.5024], ["Ba", 0.8532, 0.1798, 0.5825], ["Ba", 0.7893, 0.0676, 0.7572], ["O", 0.0135, 0.031, 0.5614], ["Ba", 0.4698, 0.7783, 0.8608], ["Ba", 0.2936, 0.8915, 0.687], ["Ba", 0.9788, 0.4709, 0.5086], ["Ba", 0.7768, 0.7668, 0.6224], ["O", 0.1024, 0.6409, 0.4825], ["O", 0.2469, 0.9922, 0.4899], ["Ba", 0.2402, 0.0368, 0.5611], ["Ba", 0.7686, 0.5185, 0.4229], ["O", 0.6704, 0.294, 0.6096], ["O", 0.785, 0.7367, 0.5575], ["O", 0.9644, 0.2028, 0.7533], ["O", 0.1347, 0.3822, 0.6613], ["Ba", 0.0018, 0.7537, 0.4371], ["O", 0.9382, 0.374, 0.5661], ["O", 0.8954, 0.1122, 0.6422], ["Ba", 0.5397, 0.8787, 0.7423], ["O", 0.3211, 0.2406, 0.5939], ["O", 0.7025, 0.5033, 0.9449], ["Ba", 0.2649, 0.2579, 0.9755], ["Ba", 0.7525, 0.9444, 0.4481], ["Ba", 0.3063, 0.1941, 0.6575], ["O", 0.7682, 0.9937, 0.9444], ["O", 0.9852, 0.7759, 0.6401], ["O", 0.8391, 0.5464, 0.783], ["Ba", 0.3215, 0.5254, 0.8609], ["Ba", 0.455, 0.0482, 0.4899], ["Ba", 0.139, 0.3582, 0.5957], ["O", 0.039, 0.0655, 0.4066], ["Ba", 0.7421, 0.6315, 0.7339], ["Ba", 0.9992, 0.0052, 0.9513], ["O", 0.6165, 0.1605, 0.8866], ["Ba", 0.6502, 0.6486, 0.5133], ["O", 0.397, 0.6027, 0.4758], ["Ba", 0.4643, 0.5685, 0.777], ["O", 0.1084, 0.0134, 0.6928], ["O", 0.2485, 0.0456, 0.9528], ["Ba", 0.0596, 0.436, 0.9261], ["O", 0.2224, 0.0944, 0.8195], ["O", 0.476, 0.2931, 0.9613], ["Ba", 0.1895, 0.134, 0.891], ["O", 0.3961, 0.0548, 0.7163], ["O", 0.275, 0.2246, 0.4184], ["Ba", 0.7048, 0.0523, 0.6628], ["Ba", 0.4423, 0.8664, 0.6025], ["O", 0.4021, 0.9109, 0.3907], ["Ba", 0.4894, 0.0403, 0.9309], ["O", 0.3821, 0.7412, 0.7332], ["O", 0.6201, 0.7313, 0.7805], ["O", 0.2476, 0.4699, 0.7613], ["Ba", 0.5045, 0.7312, 0.4326], ["O", 0.6231, 0.1378, 0.983], ["O", 0.698, 0.1961, 0.7124], ["O", 0.227, 0.7522, 0.4176], ["Ba", 0.2339, 0.5458, 0.4358], ["Ba", 0.9948, 0.089, 0.5001], ["O", 0.6435, 0.9389, 0.6096], ["Ba", 0.9741, 0.235, 0.6891], ["O", 0.5761, 0.7091, 0.9691], ["Ba", 0.7698, 0.3474, 0.7622], ["O", 0.0321, 0.996, 0.8886], ["Ba", 0.0215, 0.4762, 0.7536], ["O", 0.5604, 0.5285, 0.4056], ["Ba", 0.7513, 0.4767, 0.5841], ["Ba", 0.4997, 0.2359, 0.7361], ["Ba", 0.4362, 0.0881, 0.8306], ["Ba", 0.747, 0.7417, 0.9358], ["Ba", 0.152, 0.08, 0.7539], ["O", 0.5416, 0.5428, 0.8391], ["Ba", 0.2943, 0.5063, 0.6968], ["Ba", 0.2075, 0.7086, 0.7672], ["O", 0.7732, 0.1088, 0.5182], ["O", 0.603, 0.4638, 0.74], ["Ba", 0.5158, 0.2149, 0.5736], ["O", 0.3568, 0.4252, 0.385], ["O", 0.6221, 0.174, 0.79], ["O", 0.2602, 0.512, 0.5745], ["O", 0.501, 0.2721, 0.4901], ["Ba", 0.9875, 0.2726, 0.417], ["O", 0.7788, 0.5115, 0.4858], ["O", 0.9355, 0.8038, 0.9625], ["Ba", 0.5924, 0.3266, 0.8414], ["O", 0.9648, 0.29, 0.4757], ["Ba", 0.1794, 0.6871, 0.605], ["O", 0.3671, 0.9667, 0.8818], ["O", 0.3603, 0.6807, 0.6352], ["O", 0.2794, 0.7156, 0.8284], ["O", 0.0843, 0.893, 0.7704], ["Ba", 0.6963, 0.2752, 0.9374], ["Ba", 0.6782, 0.9398, 0.5442], ["O", 0.5854, 0.8615, 0.4808], ["O", 0.8787, 0.8959, 0.3895], ["Ba", 0.9697, 0.5504, 0.6646], ["Ba", 0.2496, 0.7991, 0.931], ["O", 0.7544, 0.563, 0.6414], ["O", 0.3887, 0.8633, 0.978], ["O", 0.2929, 0.9837, 0.6282], ["O", 0.0535, 0.6436, 0.717], ["O", 0.2034, 0.8209, 0.5599], ["O", 0.0057, 0.5138, 0.4047], ["O", 0.3768, 0.6616, 0.9056], ["O", 0.5865, 0.0991, 0.3941], ["O", 0.8704, 0.3605, 0.9754], ["Ba", 0.7791, 0.0061, 0.8808], ["Ba", 0.2314, 0.0152, 0.4274], ["Ba", 0.477, 0.5306, 0.9489], ["Ba", 0.487, 0.3051, 0.4292], ["O", 0.4318, 0.3607, 0.6744], ["Ba", 0.1418, 0.9014, 0.8351], ["Ba", 0.7304, 0.2898, 0.4886], ["O", 0.8692, 0.4302, 0.7078], ["O", 0.1493, 0.3622, 0.8756], ["Ba", 0.9747, 0.8483, 0.7119], ["O", 0.7512, 0.2861, 0.4188], ["O", 0.0564, 0.2332, 0.957], ["O", 0.4659, 0.0138, 0.5495]]}, "structure_after_r2scan": {"lattice_angstrom": [[11.782, 0.0, 0.0], [0.0, 11.782, 0.0], [0.0, 0.0, 40.022]], "sites_fractional": [["Ga", 0.9769, 0.983, 0.3713], ["In", 0.2662, 0.275, 0.3691], ["Ga", 0.0033, 0.5071, 0.3599], ["In", 0.2807, 0.7839, 0.3708], ["Ga", 0.4953, 0.9997, 0.3667], ["In", 0.707, 0.2044, 0.3741], ["Ga", 0.4858, 0.4863, 0.3661], ["In", 0.7598, 0.7692, 0.3693], ["As", 0.114, 0.3693, 0.3297], ["As", 0.3797, 0.1304, 0.3314], ["As", 0.1133, 0.8732, 0.3344], ["As", 0.3898, 0.6358, 0.3325], ["As", 0.6112, 0.3598, 0.3329], ["As", 0.8781, 0.1272, 0.3354], ["As", 0.6137, 0.8737, 0.3311], ["As", 0.8779, 0.6318, 0.3301], ["Ga", 0.9923, 0.2451, 0.2942], ["In", 0.2459, 0.9986, 0.2956], ["Ga", 0.0043, 0.7527, 0.2941], ["In", 0.2541, 0.5057, 0.2953], ["Ga", 0.498, 0.248, 0.2937], ["In", 0.7509, 0.0013, 0.2953], ["Ga", 0.5018, 0.7512, 0.2936], ["In", 0.7432, 0.4916, 0.2954], ["As", 0.1151, 0.125, 0.2576], ["As", 0.385, 0.375, 0.2576], ["As", 0.1151, 0.625, 0.2576], ["As", 0.385, 0.875, 0.2576], ["As", 0.6151, 0.125, 0.2576], ["As", 0.885, 0.375, 0.2576], ["As", 0.6151, 0.625, 0.2576], ["As", 0.885, 0.875, 0.2576], ["Ga", 0.0, 0.0, 0.2208], ["In", 0.25, 0.25, 0.2208], ["Ga", 0.0, 0.5, 0.2208], ["In", 0.25, 0.75, 0.2208], ["Ga", 0.5, 0.0, 0.2208], ["In", 0.75, 0.25, 0.2208], ["Ga", 0.5, 0.5, 0.2208], ["In", 0.75, 0.75, 0.2208], ["As", 0.1151, 0.375, 0.184], ["As", 0.385, 0.125, 0.184], ["As", 0.1151, 0.875, 0.184], ["As", 0.385, 0.625, 0.184], ["As", 0.6151, 0.375, 0.184], ["As", 0.885, 0.125, 0.184], ["As", 0.6151, 0.875, 0.184], ["As", 0.885, 0.625, 0.184], ["Ga", 0.0, 0.25, 0.1472], ["In", 0.25, 0.0, 0.1472], ["Ga", 0.0, 0.75, 0.1472], ["In", 0.25, 0.5, 0.1472], ["Ga", 0.5, 0.25, 0.1472], ["In", 0.75, 0.0, 0.1472], ["Ga", 0.5, 0.75, 0.1472], ["In", 0.75, 0.5, 0.1472], ["As", 0.1151, 0.125, 0.1104], ["As", 0.385, 0.375, 0.1104], ["As", 0.1151, 0.625, 0.1104], ["As", 0.385, 0.875, 0.1104], ["As", 0.6151, 0.125, 0.1104], ["As", 0.885, 0.375, 0.1104], ["As", 0.6151, 0.625, 0.1104], ["As", 0.885, 0.875, 0.1104], ["Ga", 0.0035, 0.9995, 0.0723], ["In", 0.2496, 0.2508, 0.0728], ["Ga", 0.998, 0.4994, 0.0737], ["In", 0.2511, 0.7487, 0.0731], ["Ga", 0.5044, 0.9994, 0.0743], ["In", 0.7539, 0.2466, 0.0714], ["Ga", 0.4997, 0.4992, 0.0728], ["In", 0.7534, 0.7469, 0.0724], ["As", 0.1136, 0.381, 0.0359], ["As", 0.3921, 0.1226, 0.0366], ["As", 0.1211, 0.8767, 0.0355], ["As", 0.3843, 0.6232, 0.0356], ["As", 0.623, 0.3834, 0.0358], ["As", 0.8888, 0.1168, 0.0333], ["As", 0.621, 0.8802, 0.0377], ["As", 0.8875, 0.6201, 0.0352], ["Ga", 0.9824, 0.2688, 0.9986], ["In", 0.2873, 0.9679, 0.9994], ["Ga", 0.0119, 0.7395, 0.9992], ["In", 0.2178, 0.5387, 0.9984], ["Ga", 0.534, 0.2332, 0.0019], ["In", 0.7432, 0.9976, 0.9945], ["Ga", 0.4991, 0.7632, 0.0023], ["In", 0.7671, 0.4913, 0.9942], ["O", 0.1234, 0.6641, 0.9757], ["Ba", 0.385, 0.4113, 0.5185], ["O", 0.7069, 0.7955, 0.8749], ["O", 0.755, 0.8575, 0.7119], ["O", 0.5503, 0.4708, 0.5513], ["O", 0.3883, 0.2353, 0.8379], ["Ba", 0.6622, 0.3559, 0.6716], ["Ba", 0.9827, 0.7718, 0.5324], ["Ba", 0.425, 0.4538, 0.6066], ["O", 0.2539, 0.453, 0.9551], ["Ba", 0.0626, 0.9437, 0.6274], ["Ba", 0.7302, 0.6164, 0.8273], ["Ba", 0.1974, 0.2833, 0.8175], ["O", 0.9126, 0.8675, 0.4804], ["O", 0.7222, 0.7212, 0.417], ["Ba", 0.2739, 0.7427, 0.5007], ["Ba", 0.8565, 0.1577, 0.5842], ["Ba", 0.7897, 0.0225, 0.756], ["O", 0.0285, 0.0307, 0.5622], ["Ba", 0.4861, 0.7578, 0.8581], ["Ba", 0.2969, 0.8795, 0.6876], ["Ba", 0.9771, 0.4518, 0.5074], ["Ba", 0.7878, 0.7322, 0.6225], ["O", 0.0864, 0.6434, 0.4847], ["O", 0.2539, 0.968, 0.4884], ["Ba", 0.2457, 0.0095, 0.5579], ["Ba", 0.7711, 0.5043, 0.4219], ["O", 0.6745, 0.266, 0.6095], ["O", 0.7913, 0.6982, 0.5564], ["O", 0.9603, 0.1607, 0.7529], ["O", 0.1218, 0.3281, 0.6512], ["Ba", 0.0102, 0.7512, 0.435], ["O", 0.9296, 0.3586, 0.5631], ["O", 0.8931, 0.0654, 0.6419], ["Ba", 0.5446, 0.8335, 0.7399], ["O", 0.3414, 0.2374, 0.5899], ["O", 0.7156, 0.4976, 0.9452], ["Ba", 0.2713, 0.2472, 0.9709], ["Ba", 0.7432, 0.9179, 0.4469], ["Ba", 0.306, 0.1943, 0.6523], ["O", 0.757, 0.9762, 0.9433], ["O", 0.9963, 0.7396, 0.6393], ["O", 0.849, 0.5108, 0.7823], ["Ba", 0.3245, 0.5115, 0.8593], ["Ba", 0.4653, 0.0158, 0.49], ["Ba", 0.1319, 0.3172, 0.587], ["O", 0.0405, 0.0407, 0.4086], ["Ba", 0.7478, 0.5899, 0.7323], ["Ba", 0.0098, 0.0001, 0.951], ["O", 0.6522, 0.1522, 0.889], ["Ba", 0.6472, 0.6211, 0.5125], ["O", 0.3875, 0.5639, 0.4726], ["Ba", 0.4712, 0.5256, 0.7755], ["O", 0.1069, 0.9735, 0.6931], ["O", 0.244, 0.0296, 0.9525], ["Ba", 0.061, 0.4187, 0.9262], ["O", 0.2101, 0.052, 0.8204], ["O", 0.4847, 0.2846, 0.9609], ["Ba", 0.2099, 0.1067, 0.8863], ["O", 0.394, 0.0102, 0.7291], ["O", 0.2325, 0.2406, 0.418], ["Ba", 0.7061, 0.0076, 0.6626], ["Ba", 0.4376, 0.8344, 0.6026], ["O", 0.3977, 0.9062, 0.3904], ["Ba", 0.5228, 0.0339, 0.928], ["O", 0.3895, 0.6928, 0.7291], ["O", 0.6209, 0.6933, 0.7806], ["O", 0.2443, 0.4569, 0.7797], ["Ba", 0.4961, 0.7057, 0.4315], ["O", 0.6372, 0.134, 0.985], ["O", 0.7003, 0.1539, 0.7116], ["O", 0.2346, 0.7303, 0.4174], ["Ba", 0.2271, 0.5183, 0.4332], ["Ba", 0.9824, 0.0654, 0.502], ["O", 0.6422, 0.8959, 0.6093], ["Ba", 0.9721, 0.1918, 0.6878], ["O", 0.5881, 0.6868, 0.9743], ["Ba", 0.782, 0.3079, 0.7609], ["O", 0.0341, 0.9744, 0.8891], ["Ba", 0.0352, 0.4474, 0.7531], ["O", 0.5617, 0.5114, 0.4047], ["Ba", 0.7484, 0.4539, 0.5835], ["Ba", 0.5092, 0.1942, 0.7372], ["Ba", 0.423, 0.0385, 0.8225], ["Ba", 0.7513, 0.7327, 0.9367], ["Ba", 0.1459, 0.041, 0.7552], ["O", 0.5392, 0.5064, 0.8379], ["Ba", 0.317, 0.5339, 0.6897], ["Ba", 0.2182, 0.68, 0.7693], ["O", 0.7642, 0.0913, 0.5251], ["O", 0.6103, 0.4218, 0.7394], ["Ba", 0.5324, 0.1795, 0.5711], ["O", 0.358, 0.4165, 0.3834], ["O", 0.6217, 0.1378, 0.7897], ["O", 0.2422, 0.4811, 0.5671], ["O", 0.5044, 0.2396, 0.4872], ["Ba", 0.9949, 0.2545, 0.4175], ["O", 0.7766, 0.4864, 0.4842], ["O", 0.9204, 0.8136, 0.9712], ["Ba", 0.5891, 0.2837, 0.8404], ["O", 0.9639, 0.265, 0.4761], ["Ba", 0.1714, 0.6519, 0.601], ["O", 0.3906, 0.9453, 0.8834], ["O", 0.3468, 0.6433, 0.6352], ["O", 0.2801, 0.7103, 0.8318], ["O", 0.0727, 0.8516, 0.7704], ["Ba", 0.717, 0.2708, 0.9391], ["Ba", 0.6834, 0.9049, 0.546], ["O", 0.5806, 0.8265, 0.48], ["O", 0.8725, 0.8855, 0.3887], ["Ba", 0.9803, 0.5049, 0.6628], ["Ba", 0.2742, 0.7965, 0.9261], ["O", 0.7641, 0.5313, 0.6427], ["O", 0.3993, 0.8529, 0.9782], ["O", 0.301, 0.9679, 0.6288], ["O", 0.0885, 0.6013, 0.7143], ["O", 0.204, 0.7972, 0.5582], ["O", 0.0033, 0.5042, 0.4041], ["O", 0.3973, 0.6463, 0.9043], ["O", 0.5832, 0.0918, 0.3936], ["O", 0.8773, 0.3609, 0.9796], ["Ba", 0.797, 0.9856, 0.8792], ["Ba", 0.2388, 0.0213, 0.428], ["Ba", 0.4858, 0.5181, 0.9481], ["Ba", 0.493, 0.2988, 0.4286], ["O", 0.4342, 0.3566, 0.6675], ["Ba", 0.1189, 0.8651, 0.8345], ["Ba", 0.7314, 0.2686, 0.4897], ["O", 0.8796, 0.3963, 0.7078], ["O", 0.1578, 0.337, 0.8787], ["Ba", 0.9828, 0.8019, 0.7091], ["O", 0.7439, 0.2756, 0.4194], ["O", 0.0553, 0.2233, 0.9603], ["O", 0.4714, 0.9743, 0.5492]]}, "definitions": "The barrier for holes is the channel's valence edge less the insulator's, and that for electrons is the insulator's conduction edge less the channel's. By our own rule, the glass's valence edge passes over one filled level for every 20 anions, which in oxides usually puts it 0.2 to 0.7 eV under the highest, and with nitrogen can put it further. Its conduction edge passes over up to as many empty levels that are spread over fewer than ten atoms.", "run_times": ["r²SCAN and HSE06 on the channel's crystal in our DFT code (8 atoms): 279 s on 16 vCPUs (AMD EPYC).", "melt, quench and vibrations of the glass with PET-MAD, 6 runs (88 atoms): 935 to 1,506 s each on 4 vCPUs (AMD EPYC).", "r²SCAN relaxation of the glass in our DFT code, 6 runs (88 atoms): 201 to 2,735 s each on 16 vCPUs (AMD EPYC, Intel Xeon).", "levels of the glass in our DFT code, once with HSE06 and twice with dielectric-dependent PBE0, 6 runs (88 atoms): 299 to 526 s each on 16 vCPUs (AMD EPYC, Intel Xeon).", "melt and quench of the insulator on the channel with PET-MAD, 10 runs (222 atoms): 567 to 1,236 s each on 16 vCPUs (AMD EPYC, Intel Xeon).", "r²SCAN relaxation of the stack in our DFT code, 10 runs (222 atoms): 486 to 791 s each on 16 vCPUs (AMD EPYC, Intel Xeon)."]}